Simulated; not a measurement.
{"step": "NiCp(NO)* → Ni(cyclo[CCHCHCHCH])(NO)* + H*", "covered_by": "CH3CH(CH2)CH3*, 2 in the cell, or 2.1 a nm²", "abbreviations": {"CH3CH(CH2)CH3": "isobutyl, C4H9", "Cp": "cyclopentadienyl, C5H5"}, "face": "NiAl(110)", "about": "Part of a network of reactions for the thermal atomic layer deposition of NiAl on itself. The slab was cut from the crystal at rev-vdW-DF2's lattice (a = 2.881 Å), and is 6.2 Å thick, with its lowest 50% of atoms held and Al and Ni outermost. In rev-vdW-DF2 it had the lowest surface energy of 8 endings of 5 low-index faces that aren't polar, each in its smallest cell, at chemical potentials midway between those of the film's equilibria with its two neighbouring solids. In rev-vdW-DF2's tests of this slab with Cl, CO and an adatom, a finer k-mesh than the energies' moved an energy of adsorption by up to 0.02 eV (1.2%), a wider cell (where the site was the same) by 0.01 eV (1.1%), and more held layers by 0.04 eV (2.9%), where the percentages are of those energies' mean size.", "method": "Plane-wave PAW DFT in our DFT code. rev-vdW-DF2 made the structures and vibrations, from starts that learned potentials proposed, and r²SCAN+rVV10, optB88-vdW and RPBE are single points on those structures. optB88-vdW is close kin to rev-vdW-DF2, so their agreement shows little. RPBE has no dispersion, so it binds large fragments too weakly, to the slab and to each other. A star marks what is adsorbed. Energies are electronic, with no zero-point energy unless they say so. PET-MAD ran with D3 dispersion. The slab is Al32Ni32, with its lowest 32 atoms held, in a cell of 0.94 nm² by 25 Å, with a dipole correction. Its k-mesh is 2×2 shifted for structures and 3×3 for energies, which are extrapolated from a Gaussian smearing of 0.2 eV. Each energy had a search for lower electronic states. rev-vdW-DF2's also tested for a magnet, and the other methods have spin only where it found one. In a bond or a structure the slab's atoms are marked (s) and the layer's (l), and z is from the slab's highest atom under the layer alone. Atoms count as bonded within 1.22 times the sum of their covalent radii plus 0.1 Å, and hollows of different stacking aren't told apart. Wavenumbers are with the slab held still, so by the reduced mass the stretch of a bond to one of its atoms is too low, by up to about half where that atom is much the lighter. The layer is held still too, so the stretch of a heavy atom's bond to one of its light atoms can be several times too low. The layer's copies are spectators, and whatever the equation names is added to them. Every structure has that same count, which stay whole on the slab but are arranged anew, and its energy is taken against the layer alone, as its own search arranged it, which needn't be the lowest way. What is added can squeeze the spectators into the rest of a small cell, which can cost more than on a wide face at this coverage. Only a metal atom that is added, bare or in a complex, may bond to spectators, and not if one of its ligands is their like. Any other bond to one counts as another species, and so as another step. Whether such a layer would form, or last at a process's temperature, isn't tested here. Each reactant and product is at its lowest found, in a cell of its own with the whole layer. But NiCp(NO)* was sought by landing the free molecule, so a lower form may lie behind a barrier. A path may pass through such a form, and the values still count from the given one.", "the_layer_alone_in_rev-vdW-DF2": {"copies_by_their_bonds": {"C to 1 Al": 2}}, "search": "The learned potential PET-MAD began 18 scans and 40 guesses with the bonds half made, tried tops in 64 further arrangements of the spectators, and refined the lowest. DFT tried 3 of its lowest paths, and a lower one may exist. Moves between sites, of the spectators too, are taken to be faster than the step.", "known_errors": ["Against 15 barriers of small molecules on Ru, Rh, Ir and NiAl, derived from measurements (three are those of functionals that match molecular beams, one of them RPBE), the mean absolute error was 0.41 eV (46% of the mean size) in rev-vdW-DF2, 0.50 (55%) in r²SCAN+rVV10, 0.35 (39%) in optB88-vdW and 0.16 (18%) in RPBE. On average rev-vdW-DF2 put the 7 from the gas 0.56 eV (77%) too low, the 5 splittings on the surface 0.29 eV (31%) too low and the 3 recombinations 0.28 eV (22%) too high. In rev-vdW-DF2, 29 differences between them of over 0.2 eV (0.87 on average) were 58% off, and 86% had the right sign. So rev-vdW-DF2 missed our pass mark (0.2 eV and 25%, with differences under 50% off and 85% right in sign). RPBE met it. Trends between faces are barely tested. No measured case had a halogen, a precursor or a large ligand, or was on Mo or a silicide.", "In all 26 whole reactions that were checked against tabulated enthalpies (of metal halides, carbonyls and RuO₄), all four methods put the way from the gaseous precursor to the film too far uphill, by a mean 1.6 to 1.9 eV a molecule (47% to 57% of the mean size). Their spread doesn't show this error, and how it's shared among the steps is unknown.", "That check is of clean faces. Among spectators only two values were checked, water's binding among O on Ru and CO's barrier to burning among O on Rh (with 0.44 of a layer, against the measured 0.5), and the mean absolute error was 0.18 eV (20% of the mean size) in rev-vdW-DF2, 0.33 (37%) in r²SCAN+rVV10, 0.18 (21%) in optB88-vdW and 0.27 (30%) in RPBE. These are too few for a pass.", "A lower arrangement may exist. A fragment that is no step's reactant has seldom had such a start.", "Of 161 random states and tops on covered faces, a search twice as long from another seed found one lower by over 0.1 eV for 29 (18%), by 1.12 eV at most, and only a higher one for 25. It found one for 1 of the 2 that had none.", "In 14 random cases with no spin in the narrower cells, VASP's r²SCAN+rVV10 gave the saddles' heights over their two ends within 0.008 eV of this program's on average (1.0% of their mean size), and 0.04 eV at worst."], "outcome": "The top is a saddle that was converged on DFT's forces, with a negative curvature along its mode. DFT relaxations from its two sides gave the structures before and after it. Those could stop at 0.05 eV/Å, so either may be a shelf and no true minimum.", "top_above_the_reactants_eV": {"covered": {"rev-vdW-DF2": 1.71, "r²SCAN+rVV10": 1.76, "optB88-vdW": 1.79, "RPBE": 1.84, "range": "0.13 eV, 7% of their mean size (0.08 eV without RPBE)"}, "clean": {"rev-vdW-DF2": 1.54, "r²SCAN+rVV10": 1.52, "optB88-vdW": 1.66, "RPBE": 1.88}}, "top_above_the_free_molecule_eV": {"covered": {"rev-vdW-DF2": -0.6, "r²SCAN+rVV10": -1.06, "optB88-vdW": -0.68, "RPBE": 1.59, "range": "2.65 eV, 270% of their mean size (0.46 eV without RPBE)", "signs": "differ, but only by RPBE's"}, "clean": {"rev-vdW-DF2": -0.57, "r²SCAN+rVV10": -0.98, "optB88-vdW": -0.57, "RPBE": 1.3}}, "rise_of_the_top_from_the_clean_face_eV": {"rev-vdW-DF2": -0.04, "r²SCAN+rVV10": -0.08, "optB88-vdW": -0.11, "RPBE": 0.28, "range": "0.39 eV, 306% of their mean size (0.07 eV without RPBE)", "signs": "differ, but only by RPBE's"}, "entrance": "PET-MAD pressed the molecule through the layer onto the slab and lifted it off in several ways, and DFT relaxed only the highest point of the lowest one or two, with the height of its centre held and springs that keep its bonds from stretching far, which can raise it. A point whose layer then moved by over 0.8 Å is passed over, so the easiest way in may be lower. It lay 6.2 Å from the slab, and at -0.13 eV against the free molecule in rev-vdW-DF2. So no clear barrier over the gas was seen, but the potential may hide one further in. The layer moved by up to 0.7 Å in that relaxation, so a point further in may lie higher.", "rates": {"about": "By transition-state theory, at kT/h over the highest in free energy of the top and the two sides, with no tunnelling, diffusion or count of equivalent paths. Where two fragments meet, a constant is per site, and is to be multiplied by both coverages. The adsorbate's atoms vibrate harmonically on a rigid slab, with imaginary modes and those under 50 cm⁻¹ raised to that, which understates the entropy of what is loosely bound. They leave out the layer's own vibrations and the entropy of its arrangements. The products apart have no energy here, so no rise to them is counted.", "°C": [200, 300, 400], "forward": {"rev-vdW-DF2_zero_point_change_to_the_top_eV": -0.22, "rev-vdW-DF2_prefactor_over_the_top_at_300_°C_per_s": "3.4e+12", "log10_rate_constant_per_s": {"rev-vdW-DF2": [-3.4, -0.5, 1.5], "r²SCAN+rVV10": [-4.0, -1.0, 1.1], "optB88-vdW": [-4.2, -1.2, 0.9], "RPBE": [-4.8, -1.7, 0.5], "range": [1.4, 1.2, 1.0], "range_without_RPBE": [0.8, 0.7, 0.6]}}, "from_the_gas": {"about": "Of an ideal gas that is trapped at every collision, and then either leaves or takes this step, on 15 sites a nm². It assumes a free way to where the path begins, which may be a ready hole in the layer, so the real chance may be orders of magnitude lower.", "collisions_per_site_and_s_at_10_Pa": [6500.0, 5900.0, 5500.0], "log10_chance_per_collision_if_the_way_in_is_free": {"rev-vdW-DF2": [0.0, 0.0, -0.1], "r²SCAN+rVV10": [0.0, 0.0, 0.0], "optB88-vdW": [0.0, 0.0, 0.0], "RPBE": [-20.3, -17.6, -15.6], "range": [20.3, 17.6, 15.6], "range_without_RPBE": [0.0, 0.0, 0.1]}}}, "in_rev-vdW-DF2": {"apart": {"NiCp(NO)*": "Ni to 1 Al and 2 Ni; N to 2 Al and 1 Ni; O to 1 Al"}, "along_the_path": {"before": {"eV_against_the_top_on_the_structures_mesh": -1.62, "parting_C2–H3_Å": 1.09, "bonded": "Ni to 1 Al and 2 Ni; N to 2 Al and 1 Ni; O to 1 Al"}, "top": {"eV_against_the_top_on_the_structures_mesh": 0.0, "parting_C2–H3_Å": 1.74, "bonded": "Ni to 1 Al and 2 Ni; C to 1 Al; H to 1 Al and 1 Ni; N to 2 Al and 1 Ni; O to 1 Al"}, "after": {"eV_against_the_top_on_the_structures_mesh": -0.61, "parting_C2–H3_Å": 3.34, "bonded": "Ni to 1 Al and 2 Ni; C to 1 Al; H to 1 Al and 2 Ni; N to 2 Al and 1 Ni; O to 1 Al"}}, "at_the_top": {"bonds_to_the_slab_Å": {"Ni1–Ni(s)": [2.41, 2.65], "Ni1–Al(s)": [2.55], "C2–Al(s)": [2.13], "H3–Ni(s)": [1.62], "H3–Al(s)": [1.99], "N12–Al(s)": [1.9, 2.38], "N12–Ni(s)": [1.93], "O13–Al(s)": [1.84]}, "own_bonds_Å": {"Ni1–C2": 2.04, "Ni1–C4": 2.21, "C2–C4": 1.45, "Ni1–C6": 2.2, "C4–C6": 1.41, "Ni1–C8": 2.12, "C6–C8": 1.44, "Ni1–C10": 2.05, "C2–C10": 1.45, "C8–C10": 1.42, "Ni1–N12": 1.82, "N12–O13": 1.42}, "bader_charge_e": -2.17, "bader_charges_e": {"Ni1": 0.4, "C2": -0.56, "C4": -0.1, "C6": -0.08, "C8": -0.1, "C10": -0.12, "N12": -0.87, "O13": -0.87}, "work_function_eV": {"the_layer_alone": 4.45, "with_it": 4.07}, "wavenumbers_cm-1": "722i 68 110 120 142 166 188 196 253 300 350 420 427 490 497 551 606 681 761 772 806 808 835 840 873 960 1014 1026 1043 1101 1147 1259 1304 1369 1384 3104 3108 3122 3135", "to_the_nearest_spectators_Å": ["O13–H(l) 2.57", "O13–H(l) 2.77"], "structure_Å": "Ni1 0.00 0.00 1.64; C2 -1.29 1.53 2.00; H3 -1.86 2.82 0.99; C4 -1.87 0.42 2.74; H5 -2.83 -0.04 2.52; C6 -0.90 -0.06 3.65; H7 -1.00 -0.95 4.27; C8 0.25 0.80 3.59; H9 1.15 0.71 4.20; C10 -0.01 1.80 2.62; H11 0.67 2.61 2.35; N12 0.71 -1.55 0.99; O13 0.45 -2.83 1.54; Al(s) -1.41 1.22 -0.10; Ni(s) 1.15 1.18 -0.44; Ni(s) -0.54 -1.13 -0.42; Ni(s) -2.17 3.50 -0.45; Al(s) 0.38 -3.63 -0.12; Al(s) 2.10 -1.18 -0.25; H(l) 2.32 -2.24 3.21; H(l) 0.02 -5.28 2.78"}}, "run_times": ["a search for a fragment's layers with the learned potential PET-MAD (168 atoms): 4,151 s on 16 vCPUs (AMD EPYC).", "anneals by molecular dynamics, and relaxations with a learned potential, and not DFT (90 atoms): 114 s on one shared H100.", "relaxations with a learned potential, and not DFT (90 atoms): 2 s on one shared H100.", "rev-vdW-DF2 relaxation of a slab in our DFT code, 5 runs (90 atoms): 91 to 186 s each on 16 vCPUs (AMD EPYC).", "rev-vdW-DF2 single point on a slab in our DFT code, with a search for lower electronic states, 3 runs (90 to 103 atoms): 18 to 469 s each on 16 vCPUs (AMD EPYC, Intel Xeon).", "a search for a fragment's poses with the learned potential PET-MAD (77 atoms): 997 s on 16 vCPUs (AMD EPYC).", "a search for a step's saddles with the learned potential PET-MAD, 2 runs (77 to 103 atoms): 760 to 811 s each on 16 vCPUs (AMD EPYC, Intel Xeon).", "a search for a fragment's poses among spectators with the learned potential PET-MAD (103 atoms): 958 s on 16 vCPUs (AMD EPYC).", "rev-vdW-DF2 search for a saddle and its ends in our DFT code, with the learned potential PET-MAD choosing the steps (103 atoms): 738 s on 16 vCPUs (AMD EPYC).", "r²SCAN+rVV10 single point on a slab in our DFT code, with a search for lower electronic states, 2 runs (90 to 103 atoms): 124 to 425 s each on 16 vCPUs (AMD EPYC, Intel Xeon).", "optB88-vdW single point on a slab in our DFT code, with a search for lower electronic states, 2 runs (90 to 103 atoms): 47 to 55 s each on 16 vCPUs (AMD EPYC, Intel Xeon).", "RPBE single point on a slab in our DFT code, with a search for lower electronic states, 2 runs (90 to 103 atoms): 25 to 30 s each on 16 vCPUs (AMD EPYC, Intel Xeon).", "rev-vdW-DF2 force constants of an adsorbate by finite differences in our DFT code, 3 runs (103 atoms): 298 to 521 s each on 16 vCPUs (AMD EPYC)."]}